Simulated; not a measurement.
{"conductor": "RuAl (CsCl type)", "grain_boundary": "asymmetric 52.2° boundary (3 -4 0)/(2 -11 10) (Σ75)", "guest": "C", "series": ["One C atom in each repeat of the asymmetric 52.2° boundary (3 -4 0)/(2 -11 10) (Σ75) of RuAl (CsCl type)"], "method_of_the_energies": "Plane-wave PAW DFT in our DFT code, at 0 K, without vibrations or spin–orbit coupling. The periodic cell has 312 atoms, and two boundaries about 16 Å apart, which an inversion makes alike. r²SCAN relaxed its atoms (to 0.015 eV/Å, on a coarser mesh, and without the program's test for saddles) and its third vector. The energies are single points on a mesh of 16 k-points in the whole zone, in a single layer along the normal, with a Gaussian smearing of 0.15 eV extrapolated to none, and with the search for lower electronic states on. Those in PBEsol and RPBE are on r²SCAN's structures, scaled evenly to each method's own bulk volume. The plane waves fade out smoothly around 540 eV in r²SCAN, 510 eV in PBEsol and 510 eV in RPBE. The segregation energy is the cost of moving the guest to the boundary from the perfect crystal, so a negative one favours the boundary. In the perfect crystal the guest is taken as an added atom, and has the lowest of 2 forms that r²SCAN relaxed, in holes that a learned potential proposed. That cell is fixed, and has 144 sites and 70 k-points. Any of the host's formula units that are gained or lost count at the bulk's energy. The clean boundary has the same cutoffs and k-points.", "method_of_the_resistance": "Landauer transmission at zero bias between two semi-infinite perfect crystals, from plane-wave PAW DFT in our DFT code, in r²SCAN, PBEsol and LAK (the meta-GGA of Lebeda, Aschebrock and Kümmel), all on one structure. The junction's potential comes from a slab of 459 atoms, with about 15 Å or more of each crystal, k-points that span 38 Å or more, a Gaussian smearing of 0.1 eV and no search for lower electronic states. Each crystal's potential comes from a bulk run of its own. The plane waves fade out smoothly around 540 eV in r²SCAN, 510 eV in PBEsol and 570 eV in LAK. The conductance per area, G, is averaged over the electrons' energies at 300 K, with the atoms at rest, and is summed over 50 inequivalent k-points in r²SCAN, on a fixed mesh of 12×8. With G₁ and G₂ the perfect crystals' ballistic conductances, the specific resistance is 1/G − (1/G₁ + 1/G₂)/2, a formula that takes the arriving electrons' directions to be randomised. 1 fΩ m² is 10⁻¹⁵ Ω m². The junction is one boundary of the periodic cell, cut midway to the next on each side, and not relaxed again. The program's second, refined self-consistent run was left out.", "structure_found_by": "The clean boundary is the lowest that r²SCAN relaxed after a search on learned potentials. The learned potential PET-MAD relaxed one C atom in each of 222 of the boundary's holes, which gave 125 unlike sites that lie within 4 Å of its plane and beside a disturbed atom. This series takes that potential's three lowest, and others spread evenly over its ranks. This one was number 16 from the lowest, and r²SCAN relaxed it, with no annealing. The guests repeat with the cell.", "tests": "For three lone O and C atoms at such boundaries in Ru and Cu, finer meshes at the boundary changed the segregation energy by at most 0.025 eV (2.5%). A finer sum over k-points, with 15 Å of each crystal in place of 11, changed the added resistance by at most 3% of itself. Thicker grains weren't tested with a guest. Without one, grains about 1.7 times as thick changed the resistance by 7% in MoSi2, by 4% in Cu and by under 2% in seven other conductors. On 15 ordered grain boundaries in 11 conductors, 25 Å of each crystal in the slab changed the resistance by at most 0.5%. As a second code, SIESTA with TBtrans repeated 21 of our smaller general boundaries and faults in PBEsol, on the same structures and by the same formula. Of those, 9 had guests, and all were drawn at random. Our DFT code's whole resistance differed from SIESTA's by a median 0.9%, and by at most 19%.", "lab_check": "We found no usable measurement of what a known amount of an impurity adds to a boundary's resistance. On elemental metals' clean boundaries this method missed its lab check, as in earlier studies, since real polycrystals resisted up to several times as much. These energies haven't been compared with measurements.", "geometry": {"chosen": "At random, from the boundaries with unlike planes on the two sides that fit a small periodic cell, are turned by over 15° and lie over 10° from a symmetric one, leaving out those near Σ3 to Σ11. It stands for a general boundary, but isn't a draw from a real film's.", "lower grain": {"plane": "(3 -4 0)", "along_x": "[0 0 -1]"}, "upper grain": {"plane": "(2 -11 10)", "along_x": "[-1 -2 -2]"}, "disorientation_deg": 52.2, "that_smallest_equivalent_rotation's_axis_from_the_boundary's_normal_deg": 90, "sigma": 75, "largest_strain_of_either_grain_in_the_plane_percent": 0.0, "r²SCAN_lattice_constants_A": [2.983, 2.983, 2.983]}, "doubts": ["Some of these results are doubtful; see the notes after them."], "guests_per_nm2": 0.75, "segregation_energy_eV": {"r²SCAN": -0.48, "PBEsol": -0.48, "RPBE": -0.45}, "resistance": {"r²SCAN": {"specific_resistance_fOhm_m2": 1.51, "conductance_per_fOhm_m2": 0.4452, "perfect_crystal's_ballistic_conductance_per_fOhm_m2": {"lower grain": 1.36, "upper grain": 1.36}, "percent_of_channels_reflected": {"lower grain": 67.2, "upper grain": 67.3}, "percent_that_must_reflect_for_want_of_a_channel_at_the_same_wavevector_of_this_cell": {"lower grain": 4.0, "upper grain": 4.0}, "change_in_the_resistance_on_every_other_k_point_percent": -0.7}, "PBEsol": {"specific_resistance_fOhm_m2": 1.44, "conductance_per_fOhm_m2": 0.4607, "perfect_crystal's_ballistic_conductance_per_fOhm_m2": {"lower grain": 1.36, "upper grain": 1.37}, "percent_of_channels_reflected": {"lower grain": 66.2, "upper grain": 66.3}, "percent_that_must_reflect_for_want_of_a_channel_at_the_same_wavevector_of_this_cell": {"lower grain": 4.0, "upper grain": 4.0}, "change_in_the_resistance_on_every_other_k_point_percent": -0.7}, "LAK": {"specific_resistance_fOhm_m2": 1.6, "conductance_per_fOhm_m2": 0.4279, "perfect_crystal's_ballistic_conductance_per_fOhm_m2": {"lower grain": 1.35, "upper grain": 1.36}, "percent_of_channels_reflected": {"lower grain": 68.4, "upper grain": 68.5}, "percent_that_must_reflect_for_want_of_a_channel_at_the_same_wavevector_of_this_cell": {"lower grain": 4.0, "upper grain": 4.0}, "change_in_the_resistance_on_every_other_k_point_percent": 0.2}}, "its_range_across_methods_as_percent_of_their_mean": 10.7, "resistivity_that_one_such_boundary_across_a_line_every_10_nm_would_add_uOhm_cm": {"r²SCAN": 15.1, "PBEsol": 14.4, "LAK": 16.0}, "the_clean_boundary": {"r²SCAN_energy_J_m2": 1.7, "specific_resistance_fOhm_m2": {"r²SCAN": 1.34, "PBEsol": 1.28, "LAK": 1.41}}, "added_resistance": {"fOhm_m2": {"r²SCAN": 0.171, "PBEsol": 0.158, "LAK": 0.186}, "as_percent_of_the_clean": {"r²SCAN": 12.7, "PBEsol": 12.4, "LAK": 13.2}, "agreement": "Every method has the resistance rise.", "fOhm_m2_on_every_other_k_point": {"r²SCAN": 0.17, "PBEsol": 0.156, "LAK": 0.189}}, "the_boundary": {"about": "In r²SCAN, against the perfect crystal with as many atoms. An atom is disturbed if its dozen or so nearest neighbours lie, as a root mean square, over 0.26 Å from their places on either side, where one of the wrong element counts as missing. Those counts, the distances and the holes are of the host's atoms alone. A guest's neighbours reach to 1.25 times its shortest bond to another element, allowing for the atoms' sizes.", "guests": [{"height_over_the_boundary's_plane_A": -1.9, "neighbours_A": [["Al", 2.0], ["Ru", 2.01], ["Al", 2.03], ["Ru", 2.03], ["Ru", 2.04], ["Ru", 2.14]], "Voronoi_volume_A3": 8.6}], "the_guest_in_the_bulk": {"sort": "an added atom", "neighbours_A": [["Al", 1.93], ["Al", 1.93], ["Ru", 2.02], ["Ru", 2.02], ["Ru", 2.02], ["Ru", 2.02]], "Voronoi_volume_A3": 7.9}, "farthest_that_a_host_atom_moved_A": 0.74, "with_the_guests": {"repeat's_area_A2": 133.5, "excess_volume_A3_per_A2": 0.4, "disturbed_atoms_per_nm2": 39.0, "thickness_of_their_layer_A": 6.2, "change_in_pairs_within_2.78_A_per_nm2": {"Al–Al": 7.5, "Al–Ru": -36.0, "Ru–Ru": 12.0}, "shortest_distances_A": {"Al–Al": {"here": 2.5, "in_the_bulk": 2.98}, "Al–Ru": {"here": 2.39, "in_the_bulk": 2.58}, "Ru–Ru": {"here": 2.36, "in_the_bulk": 2.98}}, "roomiest_hole's_distance_to_its_atoms_A": {"here": 2.28, "in_the_bulk": 1.67}}, "clean": {"repeat's_area_A2": 133.5, "excess_volume_A3_per_A2": 0.36, "disturbed_atoms_per_nm2": 35.2, "thickness_of_their_layer_A": 5.2, "change_in_pairs_within_2.78_A_per_nm2": {"Al–Al": 6.7, "Al–Ru": -33.0, "Ru–Ru": 10.5}, "shortest_distances_A": {"Al–Al": {"here": 2.46, "in_the_bulk": 2.98}, "Al–Ru": {"here": 2.38, "in_the_bulk": 2.58}, "Ru–Ru": {"here": 2.37, "in_the_bulk": 2.98}}, "roomiest_hole's_distance_to_its_atoms_A": {"here": 2.21, "in_the_bulk": 1.67}}}, "structure": {"repeat_in_the_plane_A": [[8.9491, 0.0, 0.0], [-2.983, 14.9152, 0.0]], "lower_crystal": {"fills_the_heights_below_A": -0.149, "vectors_A": [[-2.983, 0.0, 0.0], [0.0, -14.9152, 0.0], [0.0, -4.1763, 0.5966]], "atoms_A": [["Ru", 4.475, 7.458, 0.0], ["Al", 2.983, 9.546, -0.298]]}, "atoms_between_A": [["Ru", 4.478, 7.454, -0.002], ["Ru", -1.492, 7.458, 0.0], ["Ru", 1.489, 7.461, 0.002], ["Al", 2.98, 5.364, 0.242], ["Al", 5.974, 5.362, 0.251], ["Al", -0.004, 5.368, 0.259], ["Ru", 1.486, 3.281, 0.598], ["Ru", 4.471, 3.283, 0.599], ["Ru", 7.461, 3.284, 0.6], ["Al", -0.016, 1.193, 0.902], ["Al", 5.972, 1.2, 0.912], ["Al", 2.978, 1.197, 0.919], ["Ru", 1.492, 14.019, 1.173], ["Ru", 4.466, 14.019, 1.178], ["Ru", -1.498, 14.016, 1.189], ["Al", -0.005, 11.927, 1.468], ["Al", 2.998, 11.927, 1.481], ["Al", 5.952, 11.929, 1.484], ["Ru", 1.499, 9.85, 1.837], ["Ru", -1.493, 9.848, 1.84], ["Ru", 4.485, 9.841, 1.839], ["Al", 3.0, 7.759, 2.097], ["Al", 0.004, 7.763, 2.103], ["Al", 5.978, 7.755, 2.103], ["Ru", 4.477, 5.649, 2.328], ["Ru", 1.51, 5.665, 2.33], ["Ru", 7.46, 5.664, 2.349], ["Al", 2.97, 3.567, 2.688], ["Al", 5.972, 3.577, 2.693], ["Al", -0.006, 3.586, 2.697], ["Ru", 1.452, 1.494, 2.99], ["Ru", 4.478, 1.499, 3.003], ["Ru", 7.445, 1.496, 3.022], ["Al", -0.004, 14.341, 3.245], ["Al", 5.924, 14.311, 3.259], ["Al", 2.972, 14.317, 3.264], ["Ru", 1.49, 12.219, 3.54], ["Ru", -1.505, 12.217, 3.552], ["Ru", 4.47, 12.221, 3.588], ["Al", 0.003, 10.154, 3.952], ["Al", 5.974, 10.152, 3.975], ["Al", 3.013, 10.155, 3.975], ["Ru", 1.531, 8.092, 4.19], ["Ru", 4.503, 8.059, 4.202], ["Ru", -1.473, 8.089, 4.216], ["Al", 0.048, 5.971, 4.345], ["Al", 5.945, 5.955, 4.372], ["Al", 3.028, 5.954, 4.382], ["Ru", 4.457, 3.853, 4.776], ["Ru", 1.481, 3.882, 4.795], ["Ru", 7.456, 3.89, 4.812], ["Al", 2.928, 1.812, 5.05], ["Al", 5.958, 1.83, 5.143], ["Al", -0.044, 1.83, 5.148], ["Ru", -1.56, 14.654, 5.313], ["Ru", 1.478, 14.675, 5.377], ["Ru", 4.419, 14.617, 5.384], ["Al", 0.01, 12.683, 5.446], ["Al", 2.894, 12.527, 5.575], ["Al", 5.997, 12.528, 5.601], ["Ru", 1.459, 10.49, 6.124], ["Ru", 4.533, 10.464, 6.132], ["Ru", -1.407, 10.493, 6.243], ["Al", 0.075, 8.328, 6.254], ["Al", 3.072, 8.372, 6.286], ["Al", 6.009, 8.334, 6.313], ["Ru", 7.516, 6.178, 6.377], ["Ru", 1.556, 6.227, 6.423], ["Ru", 4.543, 6.189, 6.512], ["Al", 5.893, 4.1, 6.86], ["Al", 2.961, 4.173, 6.882], ["Al", 0.03, 4.112, 6.929], ["C", -0.024, 11.615, 7.171], ["Al", 2.86, 0.048, 7.244], ["Ru", 4.311, 2.131, 7.312], ["Ru", 1.473, 2.124, 7.32], ["Al", 8.855, 0.053, 7.324], ["Al", 5.884, 0.115, 7.394], ["Ru", 7.394, 2.185, 7.428], ["Ru", 4.381, 12.744, 7.623], ["Ru", -1.489, 12.92, 7.735], ["Ru", 1.47, 12.751, 7.948], ["Al", 3.052, 10.588, 8.24], ["Al", 0.09, 6.43, 8.32], ["Al", 6.159, 6.361, 8.379], ["Al", 3.098, 6.49, 8.391], ["Ru", 1.653, 8.461, 8.392], ["Ru", -1.354, 8.46, 8.397], ["Al", 6.011, 10.665, 8.412], ["Ru", 4.651, 8.532, 8.547], ["Al", 0.227, 10.361, 8.711], ["Ru", 1.229, 0.421, 9.474], ["Ru", 5.711, 13.273, 9.54], ["Ru", 3.291, 13.957, 9.575], ["Ru", 5.293, 1.767, 9.577], ["Al", 0.752, 14.652, 9.606], ["Ru", 0.244, 3.307, 9.611], ["Al", 2.774, 2.647, 9.628], ["Ru", 4.328, 4.763, 9.69], ["Al", 7.742, 1.181, 9.738], ["Al", 6.742, 3.845, 9.861], ["Al", 1.574, 5.394, 10.354], ["Ru", -1.096, 6.128, 10.388], ["Ru", 2.978, 7.547, 10.588], ["Al", 0.44, 8.187, 10.639], ["Ru", 1.97, 10.318, 10.671], ["Al", 5.42, 6.982, 10.687], ["Ru", 6.907, 9.091, 10.706], ["Al", 4.448, 9.619, 10.89], ["Ru", 6.107, 11.625, 11.184], ["Al", -0.396, 11.015, 11.244], ["Ru", 1.24, 12.957, 11.283], ["Al", 3.656, 12.3, 11.365], ["Al", -1.232, 13.726, 11.458], ["Ru", 3.162, 0.959, 11.651], ["Ru", 5.196, 14.49, 11.66], ["Al", 5.638, 0.264, 11.729], ["Al", 0.694, 1.708, 11.741], ["Al", 4.666, 3.035, 11.847], ["Ru", 7.141, 2.333, 11.908], ["Ru", 2.191, 3.707, 11.994], ["Al", -0.319, 4.382, 12.164], ["Ru", 6.102, 5.1, 12.274], ["Al", 3.605, 5.783, 12.364], ["Ru", 1.067, 6.526, 12.525], ["Al", -1.455, 7.273, 12.661], ["Al", 2.515, 8.659, 12.819], ["Ru", 5.0, 7.947, 12.847], ["Ru", 0.058, 9.287, 12.939], ["Ru", 4.082, 10.677, 13.162], ["Al", 6.561, 9.983, 13.183], ["Al", 1.596, 11.359, 13.258], ["Ru", -0.885, 12.108, 13.387], ["Al", 5.581, 12.759, 13.53], ["Ru", 3.116, 13.474, 13.555], ["Al", 0.653, 14.175, 13.575], ["Ru", -1.855, 14.874, 13.686], ["Al", 7.567, 0.68, 13.9], ["Ru", 5.099, 1.383, 13.9], ["Al", 2.624, 2.04, 13.952], ["Ru", 0.156, 2.734, 14.067], ["Al", 6.615, 3.438, 14.202], ["Ru", 4.122, 4.113, 14.229], ["Al", 1.632, 4.807, 14.344], ["Ru", -0.874, 5.524, 14.475], ["Al", 5.588, 6.193, 14.615], ["Ru", 3.083, 6.921, 14.68], ["Al", 0.589, 7.629, 14.833], ["Ru", 7.053, 8.298, 14.981], ["Al", 4.562, 9.028, 15.13], ["Ru", 2.082, 9.696, 15.133], ["Al", -0.399, 10.388, 15.271], ["Ru", 6.066, 11.098, 15.399], ["Al", 3.578, 11.776, 15.451], ["Ru", 1.096, 12.477, 15.512], ["Al", -1.391, 13.196, 15.652], ["Ru", 5.075, 13.874, 15.765], ["Al", 2.599, 14.571, 15.816]], "upper_crystal": {"fills_the_heights_above_A": 15.866, "vectors_A": [[-8.9491, 0.0, 0.0], [2.983, -14.9152, 0.0], [3.9774, 1.3921, 0.1989]], "atoms_A": [["Ru", 8.068, -1.041, 15.717], ["Al", 5.582, -0.345, 15.816]]}}, "notes_on_the_results": {"doubts": ["In PBEsol: a crystal's potential in the slab strays from its bulk's by over 0.15 eV somewhere, so the slab may be too short."]}, "run_times": ["relaxations of the guest in the boundary's holes, on the learned potential PET-MAD (312 atoms): 1,331 s on 32 vCPUs (AMD EPYC).", "r²SCAN relaxation of the boundary with its guest, in our DFT code (312 atoms): 21 s on one H100.", "r²SCAN single points of the grains' perfect crystals, in our DFT code, 2 runs (2 atoms): 7 to 11 s each on one H200.", "r²SCAN relaxation of the clean boundary, in our DFT code (310 atoms): 16 s on one H200.", "relaxations of the guest in the perfect crystal's holes, on the learned potential PET-MAD (145 atoms): 98 s on 32 vCPUs (AMD EPYC).", "r²SCAN relaxation of the guest in the perfect crystal, in our DFT code, 2 runs (145 atoms): 13 to 14 s each on one H200.", "r²SCAN single point of the perfect supercell, in our DFT code, 2 runs (144 atoms): 10 to 57 s each on one H200.", "r²SCAN single point of the guest in the perfect crystal, in our DFT code (145 atoms): 65 s on one H200.", "PBEsol relaxation of the bulk, in our DFT code (2 atoms): 6 s on 16 vCPUs (AMD EPYC).", "PBEsol single point of the guest in the perfect crystal, in our DFT code (145 atoms): 35 s on one H200.", "PBEsol single point of the perfect supercell, in our DFT code (144 atoms): 30 s on one H200.", "RPBE relaxation of the bulk, in our DFT code (2 atoms): 6 s on 16 vCPUs (AMD EPYC).", "RPBE single point of the guest in the perfect crystal, in our DFT code (145 atoms): 37 s on one H200.", "RPBE single point of the perfect supercell, in our DFT code (144 atoms): 30 s on one H200.", "r²SCAN single point of the bicrystal with its guests, in our DFT code (312 atoms): 182 s on one H100.", "PBEsol single point of the bicrystal with its guests, in our DFT code (312 atoms): 67 s on one H100.", "PBEsol single points of the grains' perfect crystals, in our DFT code (2 atoms): 10 s on one H200.", "RPBE single point of the bicrystal with its guests, in our DFT code (312 atoms): 84 s on one H100.", "RPBE single points of the grains' perfect crystals, in our DFT code (2 atoms): 10 s on one H200.", "r²SCAN single point of the bicrystal, in our DFT code (310 atoms): 264 s on one H100.", "PBEsol single point of the bicrystal, in our DFT code (310 atoms): 63 s on one H200.", "RPBE single point of the bicrystal, in our DFT code (310 atoms): 69 s on one H200.", "r²SCAN transmission in our DFT code (459 atoms): 811 s on one H100.", "PBEsol transmission in our DFT code (459 atoms): 774 s on one H100.", "LAK transmission in our DFT code (459 atoms): 971 s on one H100.", "r²SCAN transmission in our DFT code (458 atoms): 410 s on one H200.", "PBEsol transmission in our DFT code (458 atoms): 364 s on one H200.", "LAK transmission in our DFT code (458 atoms): 441 s on one H200.", "r²SCAN relaxation of the boundary with its guests taken out again, in our DFT code (310 atoms): 28 s on one H100."]}